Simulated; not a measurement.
{"formula": "TbErNCl3", "space_group": "C2/m", "property": "band gap", "method": {"name": "HSE06, without phonons or spin–orbit coupling", "program": "our DFT code", "known_error": "In our tests on six semiconductors with 4f electrons in the core, HSE06's gap was narrower than the measured one, mostly an edge of absorption, by 0.35 eV on average and by up to 0.6."}, "notes": ["Real 4f levels can lie within the gap, and absorb light below it.", "Coordinates of k are in the reciprocal axes of the conventional cell.", "The remaining notes are on the crystal's structure and ground state.", "Tb and Er are calculated as trivalent, with their 4f electrons held in the core, so those moments and levels are left out. Their PAW files are pslibrary's, regenerated with an added f projector that was set by agreement with VASP."], "caution": "The crystal's structure or ground state is in some doubt; see the notes after the results.", "values": {"band_gap_eV": 3.08, "gap_type": "indirect", "valence_top_at": "zone-boundary point k = (0.5, 0.5, 0)", "conduction_bottom_at": "zone-boundary point k = (1, 0, 0)", "least_direct_gap_eV": 3.85, "least_direct_gap_at": "zone-boundary point k = (1, 0, 0)"}, "structure": {"cell": {"a": 15.341, "b": 3.8, "c": 10.318, "beta": 118.96}, "sites": [["Tb", "4i", 0.1366, 0, 0.2938], ["Er", "4i", 0.4114, 0, 0.0479], ["N", "4i", 0.425, 0, 0.8445], ["Cl", "4i", 0.0551, 0, 0.7461], ["Cl", "4i", 0.2265, 0, 0.1122], ["Cl", "4i", 0.3399, 0, 0.4836]], "relaxed_in": "r²SCAN+rVV10", "starting_structure": "a calculated one from the Open Quantum Materials Database"}, "ground_state": {"method": "r²SCAN+rVV10", "program": "our DFT code", "energy_above_hull_meV_per_atom": 1, "band_gap_eV": 2.32, "magnetic_order_without_4f_moments": "none"}, "notes_on_the_results": {"notes": ["The remaining notes are on the crystal's structure and ground state.", "The crystal's strongest bonds, judged by their lengths, formed layers before its relaxation, and now form a three-dimensional network."]}, "run_times": {"this_property": ["Our DFT code, HSE06 single point with band energies (12 atoms, 36 k-points, bands at 3 k-points): 1.9 min on 16 vCPUs (Intel Xeon)."]}}